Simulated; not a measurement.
{"material": "amorphous Al₇₃Si₂₇ oxynitride with 43% N", "family": "amorphous high-κ oxides", "design": {"base": "Al", "second": "Si", "second_percent": 27, "third": null, "third_percent": 0, "fourth": null, "fourth_percent": 0, "nitrogen": 43}, "nominal_atomic_percent": {"Al": 31.12, "N": 24.67, "O": 32.7, "Si": 11.51}, "method": "One cell of this glass, which learned potentials quenched from the melt and DFT then relaxed. One cell's values scatter about the glass's. Springs kept the hot anions from pairing. So fast a quench leaves more disorder than a real glass has, and the composition may really crystallise or unmix. VASP then calculated the cells in r²SCAN+rVV10 at one k-point, without spin. A cell counts as relaxed if no force is over 0.15 eV/Å. A learned potential proposes how the ions follow a strain or a field, and directions in which it slides are pinned. That can leave one cell's modulus a fifth too high. The moduli are Voigt's averages, an upper bound. Neighbours are counted within 1.32 times the cation's usual distance to its three nearest anions, and their means are over the cations. The mean bond length averages each kind of bond's median. The formation energy is from the elements' crystals and molecules, whose runs had their own cutoff and k-meshes, with no correction. The electrons' responses are plain r²SCAN's. The spectrum is of independent electrons on a finer mesh, with the empty bands raised by HSE06's shift. Tauc's line is fitted where α is 30,000 to 200,000 per cm, and no gap is given where it ends well below the cells' lowest transitions. The index is at 633 nm, from ε∞ in a finite field, with that spectrum's dispersion.", "check_against_measurements": {"summary": "Against measurements on dense films and bulk glasses of oxides and oxynitrides, this method's mean error, and its root-mean-square error in a change, were: density 1% low and 5% (45 cases); Young's modulus 18% low and 21% (29 cases); index 1% high and 3% (34 cases); dielectric constant κ 3% low and 37% (76 cases); Tauc gap 13% low and 23% (31 cases, and 1 with no value). Over amorphous materials of all sorts, they were 1% high and 2% for 50 bond lengths, and 1% high and 13% for 53 coordination numbers. No formation energy or thermal conductivity was compared.", "properties": {"density": {"bar": "met", "least_change_taken_as_resolved": "12%"}, "Young's modulus": {"bar": "missed, with an error in a change of 21% (23% among films), against a bar of 11% and 64% for predicting no change", "least_change_taken_as_resolved": "26%"}, "refractive index": {"bar": "missed, with an error in a change of 4.1% among films, against a bar of 3.5% and 19% for predicting no change", "least_change_taken_as_resolved": "7%"}, "dielectric constant κ": {"bar": "missed, with an error in a change of 37% (45% among films), against a bar of 15% and 90% for predicting no change", "least_change_taken_as_resolved": "57%"}, "Tauc gap": {"bar": "missed, with an error in a change of 23%, against a bar of 9% and 39% for predicting no change", "least_change_taken_as_resolved": "26%"}, "mean bond length": {"bar": "missed, with an error in a change of 2.7% among films, against a bar of 2% and 22% for predicting no change", "least_change_taken_as_resolved": "4%"}, "mean coordination number": {"bar": "missed, with an error in a change of 13% (15% among films), against a bar of 10% and 69% for predicting no change", "least_change_taken_as_resolved": "17%"}}}, "atoms_in_the_cell": {"Al": 30, "N": 24, "O": 31, "Si": 11}, "density_g_per_cm3": 3.105, "youngs_modulus_gpa": 182.624, "mean_coordination": 4.146, "mean_bond_length_angstrom": 1.805, "formation_energy_ev_per_atom": -2.261, "static_dielectric_constant": 10.048, "refractive_index": 1.855, "tauc_gap_ev": 4.875, "bulk_modulus_gpa": 146.226, "shear_modulus_gpa": 70.683, "electronic_dielectric_constant": 3.361, "hse06_gap_between_levels_at_gamma_ev": 4.015, "failures": [], "structure_from_the_learned_potential": {"cubic_cell_side_angstrom": 10.144, "positions_angstrom": {"Al": [[9.618, 8.361, 0.297], [7.281, 5.072, 6.221], [7.857, 7.725, 7.772], [1.871, 9.372, 4.713], [0.974, 5.668, 0.542], [4.793, 3.242, 0.385], [9.354, 9.175, 6.089], [8.167, 6.201, 1.468], [2.436, 4.372, 5.832], [2.918, 1.227, 6.465], [3.052, 5.888, 8.553], [4.023, 8.409, 6.701], [0.152, 4.304, 7.782], [2.129, 8.324, 1.647], [0.071, 6.616, 5.565], [2.355, 9.116, 8.769], [4.142, 5.798, 1.271], [9.729, 0.066, 3.177], [8.116, 1.728, 6.915], [9.2, 3.313, 1.467], [0.877, 7.164, 8.082], [3.749, 3.549, 3.342], [7.939, 0.296, 9.827], [6.953, 9.677, 5.004], [6.63, 4.361, 3.101], [4.15, 9.514, 3.733], [1.766, 3.079, 9.964], [5.667, 0.654, 7.713], [2.65, 6.482, 3.361], [5.545, 7.036, 4.149]], "N": [[3.538, 9.87, 5.534], [5.956, 8.948, 3.606], [3.3, 9.109, 0.27], [4.597, 6.516, 9.621], [6.835, 6.2, 7.672], [0.805, 2.783, 8.438], [9.535, 7.425, 7.119], [8.329, 3.649, 7.449], [5.793, 3.928, 8.956], [2.336, 6.41, 1.484], [1.97, 0.384, 7.785], [2.682, 7.564, 7.707], [1.013, 0.7, 4.164], [9.521, 0.657, 6.944], [6.539, 1.105, 5.951], [2.68, 8.347, 3.414], [0.397, 9.302, 1.644], [2.046, 1.372, 0.537], [5.017, 4.127, 2.005], [7.126, 1.419, 8.598], [8.454, 4.713, 2.53], [5.009, 9.146, 8.208], [1.202, 5.545, 8.881], [9.895, 1.742, 2.166]], "O": [[3.641, 4.666, 7.281], [0.843, 8.388, 9.37], [6.448, 5.542, 4.449], [0.547, 8.332, 5.176], [0.053, 3.4, 4.191], [7.811, 7.701, 2.228], [5.885, 3.721, 6.26], [4.389, 1.989, 7.49], [3.282, 4.045, 9.991], [7.101, 2.952, 4.05], [3.12, 5.0, 4.323], [2.312, 2.695, 5.808], [4.567, 6.63, 2.762], [8.581, 9.732, 4.379], [7.497, 8.819, 6.434], [6.981, 5.807, 0.306], [8.18, 8.698, 9.349], [8.041, 3.183, 0.198], [8.795, 5.444, 5.229], [0.576, 6.02, 3.838], [0.586, 3.991, 0.899], [4.561, 2.436, 4.413], [9.648, 6.642, 0.686], [3.948, 0.506, 2.428], [9.746, 0.72, 9.719], [0.966, 5.185, 6.342], [5.803, 8.586, 0.773], [4.703, 1.522, 0.163], [4.773, 7.337, 5.619], [7.626, 0.06, 1.441], [2.251, 2.918, 2.834]], "Si": [[3.545, 0.64, 0.888], [5.991, 2.446, 5.073], [7.43, 3.118, 8.874], [6.77, 8.924, 2.036], [4.743, 8.354, 9.721], [9.553, 4.842, 3.879], [4.826, 3.564, 7.529], [6.12, 5.739, 9.106], [0.969, 2.209, 3.484], [0.554, 0.765, 0.968], [0.523, 1.176, 8.052]]}}, "structure_relaxed_by_dft": {"cubic_cell_side_angstrom": 10.142, "positions_angstrom": {"Al": [[9.609, 8.36, 0.301], [7.279, 5.081, 6.22], [7.85, 7.724, 7.778], [1.882, 9.37, 4.718], [0.968, 5.666, 0.543], [4.795, 3.235, 0.389], [9.355, 9.162, 6.098], [8.167, 6.207, 1.461], [2.439, 4.374, 5.836], [2.926, 1.23, 6.457], [3.048, 5.893, 8.55], [4.019, 8.404, 6.699], [0.154, 4.302, 7.778], [2.127, 8.324, 1.648], [0.073, 6.613, 5.567], [2.337, 9.117, 8.765], [4.123, 5.782, 1.265], [9.746, 0.059, 3.189], [8.117, 1.727, 6.909], [9.198, 3.31, 1.473], [0.872, 7.16, 8.084], [3.746, 3.546, 3.345], [7.934, 0.302, 9.818], [6.96, 9.663, 4.998], [6.626, 4.362, 3.104], [4.153, 9.52, 3.728], [1.766, 3.087, 9.965], [5.662, 0.647, 7.704], [2.651, 6.484, 3.364], [5.527, 7.026, 4.143]], "N": [[3.555, 9.876, 5.529], [5.956, 8.932, 3.603], [3.29, 9.106, 0.263], [4.587, 6.513, 9.62], [6.828, 6.201, 7.672], [0.811, 2.786, 8.44], [9.526, 7.414, 7.118], [8.334, 3.651, 7.452], [5.789, 3.929, 8.956], [2.33, 6.411, 1.483], [1.981, 0.393, 7.781], [2.675, 7.568, 7.71], [1.021, 0.7, 4.176], [9.519, 0.652, 6.947], [6.539, 1.099, 5.947], [2.691, 8.352, 3.411], [0.397, 9.301, 1.649], [2.04, 1.372, 0.534], [5.025, 4.118, 2.007], [7.121, 1.426, 8.585], [8.454, 4.72, 2.529], [5.017, 9.135, 8.205], [1.203, 5.537, 8.88], [9.894, 1.737, 2.175]], "O": [[3.634, 4.659, 7.285], [0.829, 8.389, 9.364], [6.445, 5.545, 4.451], [0.569, 8.328, 5.203], [0.053, 3.407, 4.193], [7.828, 7.72, 2.203], [5.888, 3.719, 6.26], [4.394, 1.988, 7.476], [3.285, 4.055, 10.017], [7.111, 2.958, 4.054], [3.117, 4.998, 4.321], [2.321, 2.695, 5.798], [4.568, 6.61, 2.751], [8.593, 9.714, 4.38], [7.495, 8.809, 6.43], [6.987, 5.807, 0.299], [8.174, 8.696, 9.352], [8.034, 3.174, 0.208], [8.791, 5.441, 5.233], [0.572, 6.031, 3.834], [0.579, 3.99, 0.897], [4.57, 2.436, 4.404], [9.647, 6.639, 0.68], [3.963, 0.502, 2.414], [9.735, 0.723, 9.72], [0.97, 5.188, 6.343], [5.787, 8.565, 0.781], [4.698, 1.52, 0.146], [4.732, 7.322, 5.602], [7.593, 0.079, 1.428], [2.249, 2.918, 2.83]], "Si": [[3.537, 0.638, 0.877], [5.996, 2.441, 5.073], [7.433, 3.122, 8.874], [6.76, 8.929, 2.031], [4.738, 8.35, 9.715], [9.547, 4.85, 3.879], [4.828, 3.564, 7.528], [6.113, 5.742, 9.103], [0.971, 2.209, 3.494], [0.549, 0.765, 0.966], [0.535, 1.184, 8.038]]}}, "run_times": ["melt and quench on the learned potential PET-MAD-S 1.6 (with VASP's single points, to correct its pressure), 6 runs (96 to 103 atoms): 4,685 to 7,914 s each on 4 vCPUs (AMD EPYC).", "r²SCAN+rVV10 relaxation in VASP, 6 runs (96 to 103 atoms): 225 to 632 s each on 16 vCPUs (AMD EPYC, Intel Xeon).", "r²SCAN response to a field in VASP, 4 runs (96 to 103 atoms): 634 to 928 s each on 16 vCPUs (AMD EPYC).", "r²SCAN+rVV10 force constants in VASP, 4 runs (96 to 103 atoms): 431 to 556 s each on 16 vCPUs (AMD EPYC, Intel Xeon).", "r²SCAN+rVV10 elastic constants in VASP, 6 runs (96 to 103 atoms): 706 to 841 s each on 16 vCPUs (AMD EPYC, Intel Xeon).", "HSE06 levels in VASP, 4 runs (96 to 103 atoms): 75 to 120 s each on 16 vCPUs (AMD EPYC).", "r²SCAN optical spectrum in VASP, 4 runs (96 to 103 atoms): 379 to 617 s each on 16 vCPUs (AMD EPYC, Intel Xeon)."]}